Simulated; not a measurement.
{"subject": "Diffusion of one Zn adatom on Zn(0001)", "series": ["Adatoms on Zn(0001), in which the adatom changes", "Zn adatoms on metals' close-packed faces, in which the substrate's metal changes", "Metals' own adatoms on metals' close-packed faces, in which the metal changes"], "substrate": "The cell has Zn₆₄ and one adatom, in 10.38 × 10.38 Å at 60°, and is 22.8 Å high. It was cut from the hcp crystal (a = 2.594 Å in r²SCAN+rVV10, and r²SCAN+rVV10's c/a of 1.881), with close-packed rows along x, and its lowest 32 atoms are held. The clean slab was relaxed in each semilocal method, also from one random shake, which found nothing lower by over 0.02 eV. No other reconstruction was tried, whatever the real face does.", "method": {"r²SCAN+rVV10": "Plane-wave PAW in the DFT code, with a cutoff of 450 eV (the middle of a smooth one), 3 × 3 k-points centred on Γ, Gaussian smearing of 0.15 eV extrapolated to zero, and a dipole correction. Sites and saddles were run without spin, unless a test of each found a lower magnetic state. Each site and saddle is converged to 0.03 eV/Å on DFT's own forces, and each saddle's DFT curvature along its path is negative or nearly zero, unless a doubt says otherwise. Forces had an SCF tolerance of 1e-6 eV an atom, which is looser than the default. Each energy had the default, and the program's search for lower electronic states.", "PBEsol": "Converged in the same way at its own lattice constant (+0.1%), with a cutoff of 420 eV. Its points began at r²SCAN+rVV10's, and it had no search of its own for other sites or paths.", "RPBE": "Converged in the same way at its own lattice constant (+3.2%), with a cutoff of 420 eV. r²SCAN+rVV10's points didn't give its barriers, so it had a search of its own, from those paths.", "search": "The learned potential PET-MAD-S v1.6.0, corrected to this case's 13 r²SCAN+rVV10 points, proposed the structures. From 6 unlike places it found 2 sites and traced 1 path between sites, and 4 exchanges with one surface atom, of which DFT followed the lowest if it came within about 0.6 eV of the hops. Every energy here is DFT's, but which sites a saddle joins, and the stability of each point in other directions, rest on that corrected potential.", "left_out": "The energies have no zero-point or thermal part, and no spin–orbit coupling. The cell is neutral, and the surface has no defects but those named."}, "known_errors": ["Against 87 measured barriers on flat faces, mostly of metals, r²SCAN+rVV10's median error is 26% (0.08 eV), more often too high than too low, which misses our mark of 20%. Between cases that share an adatom or a substrate and differ by over 0.1 eV, it has the right order in 169 of 186 pairs, with a mean error of 47% of the mean difference. The measurements have errors too, and those of different laboratories sometimes differ severalfold. On the 67 that all three have, the median errors are 25% in r²SCAN+rVV10, 26% in PBEsol and 19% in RPBE.", "Against 26 measured adsorption energies of metal atoms, nearly all on metals, r²SCAN+rVV10's median error is 26% (0.53 eV; always guessing the measured median gives 15%), and it binds too strongly in 21. That misses our mark of 10%.", "A harder search from other starts, begun on another potential, was made for 24 random cases of this sort. It changed none of 31 barriers by over 0.03 eV, and 2 more had a value in only one of the searches. Rearranged structures are only met by chance, and it met one over 0.1 eV below the usual search's lowest in 1 of those cases. In one its lowest site was 1.6 eV (20%) higher.", "In 15 random cases on flat metals, two more layers with a finer k-mesh and more vacuum changed barriers by a mean of 0.01 eV (2% of their mean size) and at most 0.03 eV, and adsorption energies by a mean of 0.04 eV (1% or less of their mean size) and at most 0.14 eV. In 1 case the larger cell gave no barrier. In one more the two cells' lowest sites were unlike structures, 2.8 eV apart.", "In 11 random cases on flat metals, a wider cell changed barriers by a mean of 0.01 eV (3% of their mean size) and at most 0.07 eV, and adsorption energies by a mean of 0.04 eV (1% of their mean size) and at most 0.11 eV. In one more the two cells' lowest sites were unlike structures, 1.1 eV apart."], "meanings": "An adsorption energy is from the clean slab and the free atom, and is negative where the atom binds. A barrier for hopping is the highest saddle on the lowest route that was found from the adatom's lowest site to a copy of it, less that site's energy. A structure counts as rearranged, and not as a site, if an atom of the slab has left its place, or if the adatom lies over 2 Å below where it would touch the slab from above (by covalent radii).", "energies_eV": {"barrier for hopping, in the easiest direction": {"r²SCAN+rVV10": 0.009, "PBEsol": 0.013, "RPBE": 0.018}, "adsorption energy": {"r²SCAN+rVV10": -0.494, "PBEsol": -0.457, "RPBE": -0.094}}, "agreement_between_methods": ["The barrier for hopping spans 0.009 eV among these 3 methods, or 68% of their mean size.", "The adsorption energy spans 0.400 eV among these 3 methods, or 115% of their mean size.", "They agree on the sign of each energy that more than one of them gives."], "rates_per_second": {"about": "At 25, 100, 250 and 400 °C, for crossing one copy of that saddle from the site that its barrier counts from, by transition-state theory with no tunnelling or recrossing. Every method takes r²SCAN+rVV10's prefactors, which treat the adatom alone, on a held slab, as a quantum harmonic oscillator. The prefactors haven't been checked against measurements, and an error of 0.1 eV in a barrier changes a rate 49-fold at 25 °C and 5.6-fold at 400 °C.", "hopping, in the easiest direction": {"prefactor": "6.3e11, 6.3e11, 6.3e11, 6.3e11 (from vibrations of 0.7, 0.8 and 2.2 THz at the site, and 0.9 and 2.3 THz across the saddle)", "note": "The barrier is under 3 kT from 25 °C in r²SCAN+rVV10, PBEsol and RPBE. The motion is then no longer by separate hops, and the rate is only a scale.", "r²SCAN+rVV10": "4.4e11, 4.7e11, 5.1e11, 5.4e11", "PBEsol": "3.8e11, 4.2e11, 4.7e11, 5.0e11", "RPBE": "3.1e11, 3.6e11, 4.2e11, 4.6e11", "fastest_over_slowest": "1.4, 1.3, 1.2, 1.2"}}, "routes_in_r²SCAN+rVV10": {"barrier for hopping, in the easiest direction": "Routes of this height span the whole plane. On the corrected potential one of them has 2 moves, of 1.5 and 1.5 Å, and advances by (1.3, -2.2) Å."}, "sites_and_saddles_in_r²SCAN+rVV10": {"lowest site": {"place": "an fcc hollow (above no atom of the second layer)", "nearest_neighbours_A": "1 Zn at 2.77, 2 Zn at 2.78", "height_over_the_clean_slab's_outermost_atom_A": 2.41, "most_displaced_atom_of_the_slab": "Zn, by 0.08 Å", "adatom's_Bader_charge_e": 0.0, "adatom's_Hirshfeld_moment_muB": 0.0, "change_in_the_work_function_eV": 0.13, "atoms_around_the_adatom_A": "Zn 0.00 0.00 0.00; Zn -1.31 0.75 -2.33; Zn 1.31 0.75 -2.33; Zn 0.00 -1.52 -2.33; Zn 0.00 2.99 -2.39; Zn -2.60 -1.51 -2.39; Zn 2.60 -1.51 -2.39"}, "saddle of the hop": {"energy_over_the_lowest_site_eV": 0.009, "place": "a bridge", "nearest_neighbours_A": "1 Zn at 2.71, 1 Zn at 2.72", "height_over_the_clean_slab's_outermost_atom_A": 2.47, "most_displaced_atom_of_the_slab": "Zn, by 0.10 Å", "adatom's_Bader_charge_e": 0.01, "adatom's_Hirshfeld_moment_muB": 0.0, "change_in_the_work_function_eV": 0.11, "adatom's_rough_share_of_the_motion_along_the_path": 0.97, "atoms_around_the_adatom_A": "Zn 0.00 0.00 0.00; Zn -1.31 -0.04 -2.37; Zn 1.32 -0.04 -2.37; Zn 0.00 2.22 -2.45; Zn 0.00 -2.28 -2.45; Zn -2.59 2.21 -2.45; Zn 2.60 2.21 -2.45; Zn -2.59 -2.28 -2.45; Zn 2.60 -2.28 -2.45"}, "other site 1": {"energy_over_the_lowest_site_eV": 0.004, "place": "an hcp hollow (above an atom of the second layer)", "nearest_neighbours_A": "2 Zn at 2.77, 1 Zn at 2.78", "height_over_the_clean_slab's_outermost_atom_A": 2.4, "most_displaced_atom_of_the_slab": "Zn, by 0.15 Å", "adatom's_Bader_charge_e": 0.01, "adatom's_Hirshfeld_moment_muB": 0.0, "change_in_the_work_function_eV": 0.12, "atoms_around_the_adatom_A": "Zn 0.00 0.00 0.00; Zn 0.00 1.51 -2.32; Zn 1.31 -0.77 -2.32; Zn -1.32 -0.77 -2.32; Zn 2.59 1.49 -2.38; Zn -2.60 1.49 -2.38; Zn 0.00 -3.00 -2.38"}}, "in_the_other_searches": {"RPBE": {"lowest site": {"place": "0.2 Å from the site atop an atom", "nearest_neighbours_A": "1 Zn at 2.80", "size_of_the_adatom's_moment_muB": 0.0}, "saddle of the easiest hop": {"place": "0.4 Å from a bridge", "nearest_neighbours_A": "1 Zn at 3.05, 1 Zn at 3.06, 1 Zn at 3.42", "size_of_the_adatom's_moment_muB": 0.0}}}, "clean_surface": {"work_function_eV": {"r²SCAN+rVV10": 3.97, "PBEsol": 3.94, "RPBE": 3.68}, "top_layer's_d_band_centre_from_the_Fermi_level_eV": {"r²SCAN+rVV10": {"Zn": -7.55}}}, "free_atom": {"moment_muB": {"r²SCAN+rVV10": 0.0, "PBEsol": 0.0, "RPBE": 0.0}}, "run_times": ["r²SCAN+rVV10 relaxation of a bulk metal in the DFT code (2 atoms): 10 s on 8 vCPUs (AMD EPYC).", "r²SCAN+rVV10 relaxation of a clean slab (64 atoms): 138 s on 16 vCPUs (AMD EPYC).", "search for sites and paths on the learned potential PET-MAD-S v1.6.0 (65 atoms): 256 s on 8 vCPUs (AMD EPYC).", "r²SCAN+rVV10 single points that steer the search in the DFT code, 2 runs (65 atoms): 78 to 172 s each on 16 vCPUs (AMD EPYC, Intel Xeon).", "search for sites and paths on the learned potential PET-MAD-S v1.6.0, corrected to the DFT points so far, 7 runs (65 atoms): 134 to 691 s each on 8 vCPUs (AMD EPYC).", "r²SCAN+rVV10 points that settle a minimum, and its search for lower states, in the DFT code, 2 runs (65 atoms): 237 to 383 s each on 16 vCPUs (Intel Xeon).", "r²SCAN+rVV10 points that settle a saddle, and its search for lower states, in the DFT code (65 atoms): 330 s on 16 vCPUs (Intel Xeon 6975P-C).", "r²SCAN+rVV10 single point of a clean slab, with the search for lower states, in the DFT code (64 atoms): 156 s on 16 vCPUs (AMD EPYC).", "r²SCAN+rVV10 states of a free atom in the DFT code (1 atoms): 23 s on 8 vCPUs (AMD EPYC).", "r²SCAN+rVV10 single points for the adatom's vibrations in the DFT code, 2 runs (65 atoms): 202 to 209 s each on 16 vCPUs (AMD EPYC, Intel Xeon 6975P-C).", "PBEsol relaxation of a bulk metal in the DFT code (2 atoms): 8 s on 8 vCPUs (AMD EPYC).", "PBEsol relaxation of a clean slab, 2 runs (64 atoms): 14 to 156 s each on 16 vCPUs (AMD EPYC).", "PBEsol single point of a clean slab, with the search for lower states, in the DFT code (64 atoms): 84 s on 16 vCPUs (AMD EPYC).", "PBEsol states of a free atom in the DFT code (1 atoms): 11 s on 8 vCPUs (AMD EPYC).", "PBEsol points that settle a minimum, and its search for lower states, in the DFT code, 2 runs (65 atoms): 109 to 112 s each on 16 vCPUs (AMD EPYC).", "PBEsol points that settle a saddle, and its search for lower states, in the DFT code (65 atoms): 408 s on 16 vCPUs (Intel Xeon).", "RPBE relaxation of a bulk metal in the DFT code (2 atoms): 8 s on 8 vCPUs (AMD EPYC).", "RPBE relaxation of a clean slab, 2 runs (64 atoms): 20 to 102 s each on 16 vCPUs (AMD EPYC, Intel Xeon).", "RPBE single point of a clean slab, with the search for lower states, in the DFT code (64 atoms): 134 s on 16 vCPUs (Intel Xeon).", "RPBE states of a free atom in the DFT code (1 atoms): 7 s on 8 vCPUs (AMD EPYC).", "RPBE points that settle a minimum, and its search for lower states, in the DFT code, 3 runs (65 atoms): 167 to 257 s each on 16 vCPUs (AMD EPYC, AMD EPYC 9755, Intel Xeon).", "RPBE points that settle a saddle, and its search for lower states, in the DFT code, 4 runs (65 atoms): 136 to 734 s each on 16 vCPUs (AMD EPYC, AMD EPYC 9755, Intel Xeon).", "RPBE single points that steer the search in the DFT code, 2 runs (65 atoms): 37 to 76 s each on 16 vCPUs (Intel Xeon)."]}